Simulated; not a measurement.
{"formula": "SrBiPuO6", "space_group": "P-31c", "property": "band gap", "method": {"name": "HSE06, without phonons or spin–orbit coupling", "program": "dft", "known_error": "We have no test on such magnets, and in our tests on four magnetic dioxides of actinides HSE06 missed the measured gap by 0.3 eV on average."}, "notes": ["Whether the gap is direct is judged in the zone of the magnetic cell, which is twice as large as the crystal's primitive cell and folds its bands.", "Spin–orbit coupling, which is left out, splits a partly filled f shell, and may change this gap markedly.", "The remaining notes are on the crystal's structure and ground state.", "A partly filled 5f shell has several states in r²SCAN, and a calculation can end in one that is up to 0.1 eV per atom above the lowest, with another gap and another ranking of the magnetic orders.", "r²SCAN puts the filled 5f levels of plutonium too high and the empty ones too low, so the real gap may be much wider than r²SCAN's, as it was by 1.5 to 2 eV in our tests of three dioxides.", "r²SCAN can choose the wrong magnetic order, or give one to a crystal that really has none."], "caution": "The crystal's structure or ground state is in some doubt; see the notes after the results.", "structure": {"cell": {"a": 5.865, "c": 9.989}, "sites": [["Sr", "2b", 0, 0, 0], ["Bi", "2c", "1/3", "2/3", 0.25], ["Pu", "2d", "2/3", "1/3", 0.25], ["O", "12i", 0.0419, 0.3843, 0.6401]], "relaxed_in": "r²SCAN", "starting_structure": "a calculated one from the Alexandria database"}, "values": {"band_gap_eV": 2.87, "gap_type": "direct", "least_direct_gap_eV": 2.87, "band_gap_with_spin_orbit_eV": null}, "ground_state": {"method": "r²SCAN", "program": "dft", "energy_above_hull_meV_per_atom": 88, "band_gap_eV": 2.0, "band_gap_with_spin_orbit_eV": 1.59, "magnetic_order": "antiferromagnetic", "kind_of_order_is_decided_in_this_method": false}, "notes_on_the_results": {"notes": ["HSE06 with spin–orbit coupling isn't set up here for magnets. The change that the coupling makes in r²SCAN would leave a gap of 2.46 eV, but what it does to this partly filled shell there needn't hold in HSE06.", "The remaining notes are on the crystal's structure and ground state.", "The ground state's moments on plutonium are the spins alone, without the orbital moments that spin–orbit coupling brings. The real moments on plutonium, and their order, may be quite different, or they may vanish.", "The magnetic order is undecided, since the lowest states are too close to rank with confidence.", "The ground state's band edges weren't searched for again with spin–orbit coupling, so its gap with that may be too wide."]}, "run_times": {"this_property": ["HSE06 single point with band energies, 2 runs (36 atoms, 12 k-points, bands at 6 k-points, spin-polarised): 24 to 29 min each on 16 vCPUs (Intel Xeon).", "PBEsol+U single point, 2 runs (36 atoms, 4 k-points, spin-polarised): 60 to 69 s each on 4 vCPUs (Intel Xeon).", "PBEsol+U search for the lowest filling of the orbitals (36 atoms, 4 k-points, spin-polarised, light settings): 45 s on 4 vCPUs (Intel Xeon).", "Together these used 14 vCPU-hours."]}}